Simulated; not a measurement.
{"step": "CH2CO* + O* → CHCO* + OH*", "face": "W(110)", "about": "Part of a network of reactions for the thermal atomic layer deposition of W on itself. The slab was cut from the crystal at rev-vdW-DF2's lattice (a = 3.172 Å), and is 6.7 Å thick, with its lowest 50% of atoms held. In rev-vdW-DF2's tests of this slab with Cl, CO and an adatom, a finer k-mesh than the energies' moved an energy of adsorption by up to 0.04 eV (2.1%), a wider cell (where the site was the same) by 0.010 eV (0.5%), and more held layers by 0.02 eV (0.8%), where the percentages are of those energies' mean size.", "method": "Plane-wave PAW DFT in our DFT code. rev-vdW-DF2 made the structures and vibrations, from starts that learned potentials proposed, and r²SCAN+rVV10, optB88-vdW and RPBE are single points on those structures. optB88-vdW is close kin to rev-vdW-DF2, so their agreement shows little, and RPBE has no dispersion, so it binds large fragments too weakly. A star marks what is adsorbed. Each fragment is alone in its cell on a clean face, where a film that grows is crowded and rough. Energies are electronic, with no zero-point energy unless they say so. The slab is W64, with its lowest 32 atoms held, in a cell of 1.14 nm² by 22.5 Å, with a dipole correction. Its k-mesh is 3×3 for structures and 3×3 for energies, which are extrapolated from a Gaussian smearing of 0.2 eV. Each energy had a search for lower electronic states. rev-vdW-DF2's also tested for a magnet, and the other methods have spin only where it found one. Wavenumbers are with the slab held still, so by the reduced mass the stretch of a bond to one of its atoms is too low, by up to about half where that atom is much the lighter. Reactants and products are each at their lowest found, and apart, from runs that aren't among those timed here. Atoms count as bonded within 1.22 times the sum of their covalent radii plus 0.1 Å, and hollows of different stacking aren't told apart.", "search": "The learned potential PET-MAD began 18 scans and 40 guesses with the bonds half made, and refined the lowest, which it also tried at 24 other places. Another learned potential climbed from 32 copies of the lowest tops. DFT tried 3 of the lowest paths, and a lower one may exist. Moves between sites and conformers are taken to be faster than the step. One calculator jumped between all these structures, which is the likely cause of any warning on its trajectory's energy.", "known_errors": ["Against 15 barriers of small molecules on Ru, Rh, Ir and NiAl, derived from measurements (three are those of functionals that match molecular beams, one of them RPBE), the mean absolute error was 0.41 eV (46% of the mean size) in rev-vdW-DF2, 0.50 (55%) in r²SCAN+rVV10, 0.35 (39%) in optB88-vdW and 0.16 (18%) in RPBE. On average rev-vdW-DF2 put the 7 from the gas 0.56 eV (77%) too low, the 5 splittings on the surface 0.29 eV (31%) too low and the 3 recombinations 0.28 eV (22%) too high. In rev-vdW-DF2, 29 differences between them of over 0.2 eV (0.87 on average) were 58% off, and 86% had the right sign. So rev-vdW-DF2 missed our pass mark (0.2 eV and 25%, with differences under 50% off and 85% right in sign). RPBE met it. Trends between faces are barely tested. No measured case had a halogen, a precursor or a large ligand, or was on Mo or a silicide.", "A random 162 steps were searched again on PET-MAD alone, about three times as hard and from another seed. In rev-vdW-DF2 its top was over 0.1 eV lower (about 14% of a typical barrier) in 24, and that much higher in 11. Only 10 of the lower ones were converged saddles that lead to the products, and those were at most 0.5 eV lower.", "As a test of the program alone, VASP made r²SCAN+rVV10 single points on the same structures for 1099 steps of smaller fragments without spin. Its barriers differed from our DFT code's by a mean 0.004 eV (0.6% of their mean size), and by at most 0.03."], "outcome": "The top is a saddle that was converged on DFT's forces, with a negative curvature along its mode. DFT relaxations from its two sides gave the structures before and after it. Those could stop at 0.05 eV/Å, so either may be a shelf and no true minimum.", "top_above_the_reactants_eV": {"rev-vdW-DF2": 1.55, "r²SCAN+rVV10": 1.61, "optB88-vdW": 1.7, "RPBE": 1.54, "range": "0.16 eV, 10% of their mean size (0.15 eV without RPBE)"}, "reaction_energy_eV": {"rev-vdW-DF2": 0.57, "r²SCAN+rVV10": 0.53, "optB88-vdW": 0.68, "RPBE": 0.53, "range": "0.15 eV, 26% of their mean size (0.15 eV without RPBE)", "signs": "agree"}, "rates": {"about": "By transition-state theory, at kT/h over the highest in free energy of the top and the two sides, with no tunnelling, diffusion or count of equivalent paths. Where two fragments meet, a constant is per site, and is to be multiplied by both coverages. The adsorbate's atoms vibrate harmonically on a rigid slab, with imaginary modes and those under 50 cm⁻¹ raised to that, which understates the entropy of what is loosely bound.", "°C": [200, 300, 400], "forward": {"rev-vdW-DF2_zero_point_change_to_the_top_eV": -0.18, "rev-vdW-DF2_prefactor_over_the_top_at_300_°C_per_s": "2.2e+13", "log10_rate_constant_per_s": {"rev-vdW-DF2": [-1.3, 1.3, 3.2], "r²SCAN+rVV10": [-1.9, 0.8, 2.7], "optB88-vdW": [-2.9, 0.0, 2.0], "RPBE": [-1.2, 1.4, 3.2], "range": [1.7, 1.4, 1.2], "range_without_RPBE": [1.6, 1.3, 1.2]}}, "backward": {"rev-vdW-DF2_zero_point_change_to_the_top_eV": -0.16, "rev-vdW-DF2_prefactor_over_the_top_at_300_°C_per_s": "1.1e+13", "log10_rate_constant_per_s": {"rev-vdW-DF2": [4.3, 5.8, 6.9], "r²SCAN+rVV10": [3.2, 5.0, 6.2], "optB88-vdW": [3.8, 5.5, 6.6], "RPBE": [4.0, 5.6, 6.7], "range": [1.1, 0.8, 0.7], "range_without_RPBE": [1.1, 0.8, 0.7]}}}, "in_rev-vdW-DF2": {"apart": {"CH2CO*": "C to 1 W; C to 3 W; O to 2 W", "O*": "O to 3 W", "CHCO*": "C to 3 W (×2); O to 1 W", "OH*": "O to 3 W"}, "along_the_path": {"before": {"eV_against_the_top_on_the_structures_mesh": -1.22, "parting_C1–H2_Å": 1.12, "forming_H2–O6_Å": 2.37, "bonded": "C to 2 W; C to 3 W; O to 1 W; O to 3 W"}, "top": {"eV_against_the_top_on_the_structures_mesh": 0.0, "parting_C1–H2_Å": 1.52, "forming_H2–O6_Å": 1.29, "bonded": "C to 3 W (×2); H to 1 W; O to 1 W; O to 3 W"}, "after": {"eV_against_the_top_on_the_structures_mesh": -0.85, "parting_C1–H2_Å": 2.98, "forming_H2–O6_Å": 0.98, "bonded": "C to 3 W (×2); O to 1 W; O to 2 W"}}, "at_the_top": {"bonds_to_the_slab_Å": {"C1–W(s)": [2.25, 2.4, 2.58], "H2–W(s)": [2.0], "C4–W(s)": [2.15, 2.21, 2.38], "O5–W(s)": [2.18], "O6–W(s)": [2.1, 2.13, 2.26]}, "own_bonds_Å": {"C1–H3": 1.1, "C1–C4": 1.45, "C4–O5": 1.3}, "bader_charge_e": -2.21, "bader_charges_e": {"C1": -0.62, "H2": 0.37, "H3": 0.09, "C4": 0.12, "O5": -1.03, "O6": -1.13}, "work_function_eV": {"clean": 5.02, "with_it": 4.99}, "d_band_centre_of_the_bonded_atoms_when_clean_eV": 0.0, "largest_move_of_a_slab_atom_Å": 0.14, "wavenumbers_cm-1": "1503i 137 185 259 268 296 316 348 391 482 609 705 842 1000 1118 1308 1403 2936", "structure_Å": "C1 0.00 0.00 1.73; H2 -0.23 1.50 1.67; H3 -0.35 -0.06 2.77; C4 1.27 -0.66 1.50; O5 2.05 -1.40 2.23; O6 -0.75 2.64 1.38; W(s) -0.31 -1.67 0.03; W(s) -1.23 0.87 0.05; W(s) 1.68 0.92 0.00; W(s) 2.53 -1.73 0.12; W(s) -2.13 3.51 0.05; W(s) 0.68 3.49 0.05"}}, "run_times": ["a search for a fragment's poses with the learned potential PET-MAD (69 atoms): 246 s on 16 vCPUs (AMD EPYC).", "a search for a step's saddles with the learned potential PET-MAD (70 atoms): 842 s on 16 vCPUs (AMD EPYC).", "rev-vdW-DF2 search for a saddle and its ends in our DFT code, with the learned potential PET-MAD choosing the steps (70 atoms): 1,495 s on 16 vCPUs (Intel Xeon).", "rev-vdW-DF2 relaxation of a slab in our DFT code (64 atoms): 78 s on 16 vCPUs (Intel Xeon).", "rev-vdW-DF2 single point on a slab in our DFT code, with a search for lower electronic states, 3 runs (64 to 70 atoms): 35 to 440 s each on 16 vCPUs (AMD EPYC).", "r²SCAN+rVV10 single point on a slab in our DFT code, with a search for lower electronic states, 2 runs (64 to 70 atoms): 196 to 334 s each on 16 vCPUs (AMD EPYC, Intel Xeon).", "optB88-vdW single point on a slab in our DFT code, with a search for lower electronic states, 2 runs (64 to 70 atoms): 60 to 75 s each on 16 vCPUs (AMD EPYC).", "RPBE single point on a slab in our DFT code, with a search for lower electronic states, 2 runs (64 to 70 atoms): 36 to 58 s each on 16 vCPUs (AMD EPYC).", "searches for saddles and their ends with a learned potential, and not DFT (70 atoms): 12 s on one shared H100.", "rev-vdW-DF2 force constants of an adsorbate by finite differences in our DFT code (70 atoms): 1,695 s on 16 vCPUs (Intel Xeon)."]}